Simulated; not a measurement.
{"formula": "Ni9AlSi2", "space_group": "P4/mmm", "property": "relaxed structure and formation energy", "method": {"name": "r²SCAN", "program": "dft", "known_error": "On magnetic metals in our tests, it missed measured formation enthalpies by 0.08 eV per atom and volumes by 2% on average. Its competing phases and elements may have used any of our builds. Put on one zero, their energies agreed within 0.13 meV per atom in nine of ten, but about one magnetic run in fifty ended in another state."}, "notes": ["A learned potential took the relaxation's first steps, and DFT finished it. No distortion of lower symmetry was looked for, except any that an order of spins or orbitals brings, so the crystal may be unstable against one.", "The hull is built from a list of measured and predicted phases of these elements, in the same method. Most of those were relaxed by a learned potential and then loosely by DFT, which in a few left the potential's cell as it was.", "In our tests the cohesive energies of 22 transition metals missed by 0.4 eV per atom on average, and a compound carries its elements' errors in proportion.", "The states at the Fermi level are averaged over about 0.1 eV.", "A label such as Ni1 counts that element's sites, in the structure's order.", "The formation energy is relative to ferromagnetic fcc Ni, fcc Al and diamond Si.", "Our list of phases has no other structure of this formula, so none was compared."], "caution": "Some of these results are doubtful; see the notes after them.", "values": {"formation_energy_eV_per_atom": -0.433, "energy_above_hull_meV_per_atom": 1, "cohesive_energy_eV_per_atom": 5.0, "band_gap_eV": 0.0, "states_at_fermi_level_per_eV_per_atom": 0.62, "unenhanced_sommerfeld_coefficient_mJ_per_K2_per_mol_of_atoms": 1.45, "density_g_per_cm3": 8.0, "volume_Å3_per_atom": 10.58, "magnetic_order": "ferromagnetic", "kind_of_order_is_decided_in_this_method": false, "net_moment_μB_per_formula_unit": 1.42, "dimensions_of_bonding": 3, "is_polar": false, "nearest_neighbours_Å": {"Ni–Si": 2.42, "Ni–Ni": 2.44, "Ni–Al": 2.46}, "neighbours": {"Ni1": "4 Al at 2.46 Å and 8 Ni at 2.50 Å [cuboctahedron]", "Ni2": "8 Ni (4 at 2.44 and 4 at 2.46 Å) and 4 Si at 2.47 Å [cuboctahedron]", "Ni3": "8 Ni (4 at 2.44 and 4 at 2.45 Å) and 4 Si at 2.46 Å [cuboctahedron]", "Ni4": "2 Si at 2.42 Å, 8 Ni (2 at 2.45, 4 at 2.46 and 2 at 2.50 Å) and 2 Al at 2.50 Å [cuboctahedron]", "Al": "12 Ni (4 at 2.46 and 8 at 2.50 Å) [cuboctahedron]", "Si": "12 Ni (4 at 2.42, 4 at 2.46 and 4 at 2.47 Å) [cuboctahedron]"}, "shortest_distances_of_other_pairs_Å": {"Al–Si": 3.48, "Al–Al": 3.49, "Si–Si": 3.49}, "lowest_mixture_of_other_formulas": [{"formula": "Ni6AlSi", "space_group": "P4/mmm", "share_of_atoms": 0.667, "formation_energy_eV_per_atom": -0.431, "structure_is_from": "the Materials Project"}, {"formula": "Ni3Si", "space_group": "Pm-3m", "share_of_atoms": 0.333, "formation_energy_eV_per_atom": -0.437, "structure_is_from": "the Materials Project"}], "energy_above_that_mixture_meV_per_atom": 1}, "structure": {"cell": {"a": 3.485, "c": 10.455}, "sites": [["Ni", "1a", 0, 0, 0], ["Ni", "2e", 0, 0.5, 0.5], ["Ni", "2g", 0, 0, 0.3364], ["Ni", "4i", 0, 0.5, 0.172], ["Al", "1c", 0.5, 0.5, 0], ["Si", "2h", 0.5, 0.5, 0.3332]], "relaxed_in": "r²SCAN", "before_relaxation": {"source": "a calculated one from the Alexandria database", "space_group": "P4/mmm", "cell": {"a": 3.525, "c": 10.574}, "sites": [["Ni", "1a", 0, 0, 0], ["Ni", "2e", 0, 0.5, 0.5], ["Ni", "2g", 0, 0, 0.3366], ["Ni", "4i", 0, 0.5, 0.1725], ["Al", "1c", 0.5, 0.5, 0], ["Si", "2h", 0.5, 0.5, 0.3335]]}}, "notes_on_the_results": {"notes": ["The relaxed crystal is itself among the listed phases, one from Alexandria.", "The magnetic order is undecided, since the lowest states are too close to rank with confidence. DFT often gives a metal weak moments that the real one lacks, so this one's may not be real."]}, "run_times": {"relaxation_and_ground_state": ["The learned potential PET-OMat, first guess at the structure, which DFT may not use (12 atoms): 10 s on 4 vCPUs (AMD EPYC).", "r²SCAN single point, 16 runs (12 atoms): from 12 s (384 k-points, light settings) to 39 s (384 k-points, spin-polarised, light settings) on 4 vCPUs (AMD EPYC), summing to 7.3 min.", "r²SCAN single point, 27 runs (spin-polarised): from 13 s (12 atoms, 384 k-points, light settings) to 50 s (24 atoms, 200 k-points, light settings) on 16 vCPUs (AMD EPYC), summing to 11 min.", "r²SCAN relaxation (12 atoms, 288 k-points, spin-polarised, 5 steps): 14 s on 16 vCPUs (AMD EPYC).", "r²SCAN single point with band energies (12 atoms, 784 k-points, bands at 164 k-points, spin-polarised): 23 s on 16 vCPUs (AMD EPYC).", "Together these used 3.7 vCPU-hours."]}}